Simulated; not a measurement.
{"formula": "C5H10", "space_group": "P2_1/c", "property": "band gap", "method": {"name": "HSE06, without phonons or spin–orbit coupling, but for the values that name the coupling", "program": "dft", "known_error": "In our tests on crystals of molecules or rare-gas atoms, HSE06's gap was 2 to 4.6 eV narrower than our G₀W₀'s and 3.8 narrower than one measured band gap, though 0.3 above one edge of absorption."}, "notes": ["HSE06's band edges were sought on its k-mesh, at points where the ground state's bands lie at or near their edges, and where its own levels pointed to a narrower gap. So a place that symmetry doesn't fix is usually taken from those bands, and is only rough.", "Coordinates of k are in the reciprocal axes of the conventional cell."], "caution": "The crystal's structure or ground state is in some doubt; see the notes after the results.", "structure": {"cell": {"a": 9.385, "b": 5.19, "c": 9.784, "beta": 114.27}, "sites": [["C", "4e", 0.1431, 0.1387, 0.3384], ["C", "4e", 0.1678, 0.1339, 0.1932], ["C", "4e", 0.2432, 0.5864, 0.9337], ["C", "4e", 0.337, 0.044, 0.2455], ["C", "4e", 0.3464, 0.6758, 0.8536], ["H", "4e", 0.0201, 0.1223, 0.3185], ["H", "4e", 0.0905, 0.5093, 0.6159], ["H", "4e", 0.1438, 0.1812, 0.6348], ["H", "4e", 0.1698, 0.7431, 0.9426], ["H", "4e", 0.1853, 0.1781, 0.8964], ["H", "4e", 0.315, 0.5231, 0.0481], ["H", "4e", 0.2978, 0.6493, 0.2885], ["H", "4e", 0.3676, 0.5162, 0.654], ["H", "4e", 0.4165, 0.2007, 0.3055], ["H", "4e", 0.4659, 0.7211, 0.9317]], "relaxed_in": "r²SCAN+rVV10", "starting_structure": "a measured one from the Crystallography Open Database"}, "values": {"band_gap_eV": 8.2, "gap_type": "indirect", "valence_top_at": "near k = (0.5, 0.33, 0)", "conduction_bottom_at": "Γ", "least_direct_gap_eV": 8.37, "least_direct_gap_at": "near k = (0.06, 0, 0.06)", "band_gap_with_spin_orbit_eV": 8.2}, "ground_state": {"method": "r²SCAN+rVV10", "program": "dft", "energy_above_hull_meV_per_atom": 54, "band_gap_eV": 7.08, "magnetic_order": "none"}, "notes_on_the_results": {"notes": ["Spin–orbit coupling doesn't change the gap in r²SCAN on this structure, and so is taken not to change HSE06's.", "The remaining notes are on the crystal's structure and ground state.", "Its volume ends 8% smaller than in the measured structure from which it began. The calculation leaves out thermal and zero-point expansion.", "Another structure of this formula, one from the Materials Project in space group Pnma, whose strongest bonds, judged by their lengths, form chains, lies 23 meV per atom below the crystal.", "Another structure of this formula, a measured one (COD 2208541) in space group P2_1/c too, made of separate C₆H₁₂ molecules, lies 6 meV per atom below the crystal."]}, "run_times": {"this_property": ["HSE06 single point with band energies (60 atoms, 12 k-points, bands at 6 k-points): 20 s on 16 vCPUs (Intel Xeon).", "r²SCAN single point, 2 runs (60 atoms): 8 s (24 k-points) and 21 s (100 k-points) on 16 vCPUs (Intel Xeon).", "r²SCAN single point with band energies, 3 runs (60 atoms, 24 k-points): from 11 s (bands at 25 k-points) to 14 s (bands at 73 k-points) on 16 vCPUs (Intel Xeon), summing to 37 s.", "r²SCAN+SOC single point with band energies (60 atoms, 24 k-points, with a search for the band edges over many further k-points): 20 s on 16 vCPUs (Intel Xeon).", "Together these used 28 vCPU-minutes.", "Of these, the runs added for a study of the band edges with spin–orbit coupling (methods run: r²SCAN, r²SCAN+SOC) used 23 vCPU-minutes.", "A calculation may also rest on runs that weren't added for it."]}}